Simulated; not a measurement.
{"formula": "TiFeGa5", "space_group": "P4/mmm", "property": "electric field gradients and quadrupole couplings", "method": {"name": "r²SCAN", "program": "dft", "known_error": "In our tests on 74 crystals, none a known magnet or with a U, 83 quadrupole couplings lay typically 10% from the measured ones, but small ones can be far off, and in four salts with nearly degenerate d orbitals Fe's Mössbauer splittings were mostly 1.6 to 3 times too large."}, "notes": ["The gradients are for atoms at rest. Vzz is the tensor's principal value of largest size. A coupling is the size of eQVzz/h, for the isotope's tabulated quadrupole moment Q (Stone, IAEA, INDC(NDS)-0833, 2021). A site's number counts its element's sites in the structure's order.", "The gradients are those of the magnetic state, whose order, uneven filling of the orbitals or slight distortion can give a site a gradient or an asymmetry that the structure's symmetry forbids. Where it makes a site's atoms differ, the largest is given. An NQR line leaves out the hyperfine field of that order, which would split it.", "The remaining notes are on the crystal's structure and ground state.", "r²SCAN puts the magnetic metals Cr, Fe and Co too low in energy beside many of their compounds, so one that has been made can seem unstable, most of all where that element is among its competing phases.", "r²SCAN can give a metal moments that are too large, or that the real one lacks, and can choose the wrong order."], "caution": "Some of these results are doubtful; see the notes after them.", "structure": {"cell": {"a": 4.026, "c": 6.584}, "sites": [["Ti", "1a", 0, 0, 0], ["Fe", "1b", 0, 0, 0.5], ["Ga", "1c", 0.5, 0.5, 0], ["Ga", "4i", 0, 0.5, 0.2951]], "relaxed_in": "r²SCAN", "starting_structure": "a calculated one from the Alexandria database"}, "values": {"sites": {"Ti": {"Vzz_1e21_V_per_m2": -1.63, "asymmetry": 0.0, "isotope": "49Ti", "quadrupole_coupling_size_MHz": 9.71, "highest_NQR_line_MHz": 2.08}, "Fe": {"Vzz_1e21_V_per_m2": 3.17, "asymmetry": 0.0}, "Ga1": {"Vzz_1e21_V_per_m2": 5.74, "asymmetry": 0.0, "Vzz_axis": "along c", "isotope": "69Ga", "quadrupole_coupling_size_MHz": 23.7, "highest_NQR_line_MHz": 11.9}, "Ga2": {"Vzz_1e21_V_per_m2": 10.6, "asymmetry": 0.53, "Vzz_axis": "at right angles to c", "isotope": "69Ga", "quadrupole_coupling_size_MHz": 43.8, "highest_NQR_line_MHz": 22.9}}}, "ground_state": {"method": "r²SCAN", "program": "dft", "energy_above_hull_meV_per_atom": 30, "magnetic_order": "antiferromagnetic"}, "notes_on_the_results": {"notes": ["By Löwdin's projections, Ga1's p orbital along the axis of Vzz holds 0.65 electrons, and the two across it 0.79 each on average; Ga2's p orbital along the axis of Vzz holds 0.59 electrons, and the two across it 0.80 each on average. These counts move charge from anions to cations, so they compare only between sites with like neighbours, and to about 0.03 electron. In our tests such counts followed large changes of a gradient, but not always those of about 10%.", "At Ti and Fe, a coarser mesh of k-points may change the gradient by up to a quarter, or by 0.04 × 10²¹ V/m² where it is small."]}, "run_times": {"this_property": ["r²SCAN single point with electric field gradients, 2 runs (14 atoms, spin-polarised): 44 s (400 k-points) and 70 s (864 k-points) on 16 vCPUs (AMD EPYC).", "r²SCAN single point (14 atoms, 400 k-points, spin-polarised): 45 s on 16 vCPUs (AMD EPYC).", "Together these used 42 vCPU-minutes."]}}